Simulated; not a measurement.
{"conductor": "W (bcc)", "boundary": "Σ49 (9-14)[11-2] symmetric tilt boundary", "disorientation_deg": 43.6, "series": ["The resistance of grain boundaries in W (bcc): symmetric tilt about [11-2]", "The resistance of the Σ49 (9-14)[11-2] symmetric tilt boundary in cubic conductors"], "method": "Landauer transmission at zero bias between two semi-infinite perfect crystals, from plane-wave PAW DFT in our DFT code, in r²SCAN, PBEsol, LAK (the meta-GGA of Lebeda, Aschebrock and Kümmel) and PBEsol+SOC (with spin–orbit coupling), all on one structure. The junction's potential comes from a slab of 151 atoms, with about 15 Å or more of each crystal, k-points that span 38 Å or more, a Gaussian smearing of 0.1 eV and no search for lower electronic states. Each crystal's potential comes from a bulk run of its own. The plane waves fade out smoothly around 330 eV in r²SCAN, 330 eV in PBEsol, 570 eV in LAK and 330 eV in PBEsol+SOC. The conductance per area, G, is averaged over the electrons' energies at 300 K, with the atoms at rest, and is summed over 653 inequivalent k-points in r²SCAN, which the program refined. With G₁ and G₂ the perfect crystals' ballistic conductances, the specific resistance is 1/G − (1/G₁ + 1/G₂)/2, a formula that takes the arriving electrons' directions to be randomised. 1 fΩ m² is 10⁻¹⁵ Ω m². In r²SCAN, PBEsol, LAK and PBEsol+SOC we left out the program's second self-consistent run, at 300 K and on refined k-points.", "structure_found_by": "The clean boundary is flat, ordered and at 0 K. 2,605 trials on interatomic potentials, ranked by the learned potential PET-MAD, proposed its forms. r²SCAN relaxed the best in a periodic bicrystal, whose boundaries are about 13 Å apart, and this is the lowest that ended soundly, or the simplest that ties with it. It was then set between two perfect crystals at r²SCAN's lattice, which were held at the offset of that bicrystal's grains, and r²SCAN relaxed the 19 Å between them again, in a slab with about 7 Å or more of each.", "tests": "On 15 ordered grain boundaries in 11 conductors, 25 Å of each crystal in the slab changed the resistance by at most 0.5%. Relaxing a region about 10 Å thicker around each of those boundaries changed its resistance by at most 2%. As a second code, SIESTA with TBtrans repeated 200 of our smaller ordered boundaries in PBEsol, on the same structures and by the same formula. Of those, 95 had a guest, and 183 were drawn at random. It gave no result on 2 more. Our DFT code's whole resistance differed from SIESTA's by a median 1.3%, and by at most 20%.", "lab_check": "This method missed its lab check. As a share of what measured polycrystals show for each boundary crossed, which is itself uncertain by up to twofold, the median resistance of clean coincidence boundaries was about 90% in Al, 20% in Cu and 20% in Ni. Against less certain measurements it was about 50% in Au and 80% in Mo. Aluminium's coherent twin resisted 9 times as much as in its one measurement, in each of two programs. Earlier studies by this method missed too, as real boundaries in bulk metals resisted more than the calculated ones.", "results": {"r²SCAN": {"specific_resistance_fOhm_m2": 1.61, "conductance_per_fOhm_m2": 0.3595, "perfect_crystal's_ballistic_conductance_per_fOhm_m2": 0.857, "percent_of_channels_reflected": 58.0, "program's_estimate_of_the_k_sum's_error_in_the_conductance_percent": 0.7}, "PBEsol": {"specific_resistance_fOhm_m2": 1.51, "conductance_per_fOhm_m2": 0.3887, "perfect_crystal's_ballistic_conductance_per_fOhm_m2": 0.939, "percent_of_channels_reflected": 58.6, "program's_estimate_of_the_k_sum's_error_in_the_conductance_percent": 0.7}, "LAK": {"specific_resistance_fOhm_m2": 1.81, "conductance_per_fOhm_m2": 0.3183, "perfect_crystal's_ballistic_conductance_per_fOhm_m2": 0.752, "percent_of_channels_reflected": 57.7, "program's_estimate_of_the_k_sum's_error_in_the_conductance_percent": 0.7}, "PBEsol+SOC": {"specific_resistance_fOhm_m2": 1.79, "conductance_per_fOhm_m2": 0.3285, "perfect_crystal's_ballistic_conductance_per_fOhm_m2": 0.797, "percent_of_channels_reflected": 58.8, "program's_estimate_of_the_k_sum's_error_in_the_conductance_percent": 0.8}}, "range_across_methods_as_percent_of_their_mean": 18.1, "resistivity_that_one_such_boundary_across_a_line_every_10_nm_would_add_uOhm_cm": {"r²SCAN": 16.1, "PBEsol": 15.1, "LAK": 18.1, "PBEsol+SOC": 17.9}, "copper_calculated_likewise": {"boundary": "Σ5 (210)[001] symmetric tilt boundary", "specific_resistance_fOhm_m2": {"r²SCAN": 0.142, "PBEsol": 0.14, "LAK": 0.146}, "this_boundary's_over_that": {"r²SCAN": 11, "PBEsol": 11, "LAK": 12}}, "the_boundary": {"about": "In r²SCAN, for the clean boundary in the periodic bicrystal. A bond joins atoms within 3.83 Å. An atom is disturbed if its neighbours lie, as a root mean square, over a tenth of the shortest bond from their places in either grain.", "lattice_constants_A": [3.169, 3.169, 3.169], "energy_J_m2": 3.019, "excess_volume_A3_per_A2": 0.33, "repeat's_area_A2": 49.7, "the_boundary's_plane_is": "no mirror or glide plane", "disturbed_atoms_per_nm2": 40.2, "net_bonds_missing_per_nm2": 16.1, "shortest_distances_A": {"bicrystal": {"W–W": 2.54}, "bulk": {"W–W": 2.74}}}, "its_electrons": {"method": "r²SCAN", "percent_reflected_at_0.15_eV_below_the_Fermi_level_at_it_and_0.15_eV_above": [58, 58, 60], "least_and_most_Bader_charge_e": {"between_the_crystals": {"W": [-0.21, 0.14]}, "in_the_lower_crystal": {"W": 0.01}}}, "structure": {"repeat_in_the_plane_A": [[7.7624, 0.0, 0.0], [-2.5875, 6.4037, 0.0]], "lower_crystal": {"fills_the_heights_below_A": 3.616, "vectors_A": [[-2.5875, 6.4037, 0.0], [-7.7624, 0.0, 0.0], [-1.2937, -2.8751, 0.3201]], "atoms_A": [["W", 2.303, 0.269, 6.338]]}, "atoms_between_A": [["W", 4.892, 4.06, 3.774], ["W", 3.599, 1.183, 4.092], ["W", -0.284, 4.717, 4.416], ["W", 6.186, 1.84, 4.737], ["W", 2.302, 5.368, 5.056], ["W", 1.008, 2.492, 5.373], ["W", 4.888, 6.022, 5.7], ["W", 3.596, 3.149, 6.016], ["W", 2.297, 0.269, 6.338], ["W", 6.187, 3.803, 6.66], ["W", 4.89, 0.926, 6.975], ["W", 1.003, 4.446, 7.299], ["W", -0.289, 1.573, 7.625], ["W", 3.591, 5.11, 7.934], ["W", 2.286, 2.23, 8.238], ["W", -1.586, 5.759, 8.599], ["W", 4.909, 2.899, 8.87], ["W", 3.592, -0.001, 9.186], ["W", -0.262, 3.539, 9.542], ["W", 6.19, 0.674, 9.887], ["W", 2.315, 4.219, 10.16], ["W", 0.954, 1.268, 10.527], ["W", 4.862, 4.785, 10.853], ["W", 3.544, 1.952, 10.96], ["W", -0.255, 5.489, 11.462], ["W", 6.321, 2.757, 11.819], ["W", 4.84, 0.078, 12.195], ["W", 1.195, 3.351, 12.418], ["W", 4.165, 2.809, 13.274], ["W", 2.161, 1.047, 13.284], ["W", 5.413, 5.603, 13.378], ["W", 2.883, 4.938, 14.148], ["W", 6.827, 1.456, 14.225], ["W", 0.173, 4.533, 14.494], ["W", 4.236, 0.756, 15.071], ["W", 5.493, 3.655, 15.337], ["W", 1.554, 0.129, 15.713], ["W", 2.831, 2.961, 15.949], ["W", 4.168, 5.884, 16.29], ["W", 0.28, 2.358, 16.543], ["W", 1.57, 5.201, 16.928], ["W", 5.475, 1.698, 17.244], ["W", -1.015, 4.565, 17.552], ["W", 2.881, 1.044, 17.887], ["W", 4.156, 3.91, 18.185], ["W", 0.279, 0.392, 18.522], ["W", 1.567, 3.26, 18.829], ["W", 2.871, 6.131, 19.152], ["W", -1.01, 2.611, 19.47], ["W", 0.283, 5.485, 19.797], ["W", 4.164, 1.956, 20.112], ["W", 5.46, 4.831, 20.432], ["W", 1.577, 1.304, 20.75], ["W", 2.874, 4.176, 21.072], ["W", 6.751, 0.651, 21.396], ["W", 0.285, 3.521, 21.714], ["W", 4.165, -0.005, 22.035]], "upper_crystal": {"fills_the_heights_above_A": 22.193, "vectors_A": [[2.5875, -6.4037, 0.0], [7.7624, 0.0, 0.0], [1.2937, 2.8751, 0.3201]], "atoms_A": [["W", 2.872, 6.135, 19.152]]}}, "run_times": ["r²SCAN relaxation between two leads, in our DFT code (101 atoms): 275 s on 32 vCPUs (AMD EPYC 9755).", "r²SCAN transmission in our DFT code (151 atoms): 6,531 s on 32 vCPUs (Intel Xeon).", "PBEsol transmission in our DFT code (151 atoms): 3,709 s on 32 vCPUs (Intel Xeon).", "LAK transmission in our DFT code (151 atoms): 5,275 s on 32 vCPUs (Intel Xeon).", "PBEsol+SOC transmission in our DFT code (151 atoms): 1,087 s on one H100."]}